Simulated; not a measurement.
{"formula": "K2TeO3", "space_group": "P-3", "property": "point defect", "of": {"defect": "N on O's site"}, "method": {"name": "r²SCAN supercell at one k-point, searched from several starting structures in PBEsol, relaxed in VASP, given its energies by single points in our DFT code, corrected for its size, and set against HSE06's band edges", "program": "VASP 6.6.1 for the supercells' structures, with our DFT code for their energies, our DFT code for the band edges and the permittivity, and pydefect 0.10.1 for the correction", "known_error": "Twenty-four acceptors' levels were 0.26 eV from measured ones on average, and mostly too deep; formation energies were 0.5 eV off for Schottky and Frenkel pairs, nearly all in halides, and a like calculation of neutral oxygen vacancies was 0.8 eV off. All those tests but the oxygen vacancies' had VASP's energies for the supercells, and not our DFT code's. The cells weren't relaxed again in our DFT code, which would usually change the energies only slightly. A capture's relaxation and emission peak are more sensitive to that."}, "notes": ["Charges from +3 to −1 were calculated, in a supercell of 72 atoms whose images lie 10.9 Å apart. There, at one mean-value k-point, away from Γ, VASP relaxed 20 defect structures with PBEsol, and then, with r²SCAN, the best at each charge that the defect held. A relaxation stops, often at its first step in the second functional, once it is predicted to gain under 4 meV more in the first or 8 meV in the second, and that gain is counted. One that runs out of steps may have up to 50 meV left. The size correction (after Kumagai and Oba) uses a static permittivity of 5.6 to 7.1 by axis.", "N₂ and O₂ are taken as no richer than at 1000 K and 1 bar, and all else is at 0 K.", "The remaining notes are on the crystal's structure and ground state.", "The gap in r²SCAN is typically 20 to 30% too narrow, by our tests."], "caution": "Some of these results are doubtful; see the notes after them.", "values": {"host_band_gap_eV": 4.76, "stable_charges": null, "transition_levels": [{"charges": "+3/+2", "above_valence_band_eV": null, "below_conduction_band_eV": null}, {"charges": "+2/+1", "above_valence_band_eV": null, "below_conduction_band_eV": null}, {"charges": "+1/0", "above_valence_band_eV": null, "below_conduction_band_eV": null}, {"charges": "0/-1", "above_valence_band_eV": 2.54, "below_conduction_band_eV": 2.22}], "formation_energy_with_fermi_level_at_valence_band_top_eV": {"+3": null, "+2": null, "+1": null, "0": 3.96, "-1": 6.5}, "formation_energy_with_fermi_level_in_mid_gap_eV": 3.96, "growth_for_these_energies": {"favours_the_defect": "most", "chemical_potentials_from_elements_at_0_K_eV": {"N": -1.03, "O": -2.04}, "in_equilibrium_with": ["N₂ gas at 1000 K and 1 bar", "solid K₂Te from the Materials Project"]}, "unpaired_electrons": {"+3": null, "+2": null, "+1": null, "0": 1, "-1": 0}, "capture_of_a_carrier": {"charge_before": -1, "captures": "hole", "zero_phonon_line_eV": 2.54, "relaxation_energy_eV": 0.74, "mean_phonon_energy_meV": 53, "huang_rhys_factor": null, "classical_barrier_to_nonradiative_capture_eV": null, "emission_peak_if_radiative_eV": 1.8, "emission_width_at_300_K_eV": 0.53}}, "structure": {"cell": {"a": 6.293, "c": 7.045}, "sites": [["K", "1a", 0, 0, 0], ["K", "1b", 0, 0, 0.5], ["K", "2d", "1/3", "2/3", 0.1211], ["Te", "2d", "1/3", "2/3", 0.6419], ["O", "6g", 0.1058, 0.3792, 0.7635]], "relaxed_in": "r²SCAN", "starting_structure": "a measured one from the Crystallography Open Database"}, "ground_state": {"method": "r²SCAN", "program": "our DFT code", "energy_above_hull_meV_per_atom": 0, "magnetic_order": "none"}, "notes_on_the_results": {"notes": ["Aligned by the mean electrostatic potential, HSE06's valence-band top lies 0.59 eV below r²SCAN's, and its conduction-band bottom 0.28 eV above r²SCAN's, whose gap is 3.89 eV with the supercell's settings. These values leave out spin–orbit coupling, which hardly changes the ground state's gap. Unless it is said below, a deep level stays put while those edges move, so its depth changes by that edge's shift.", "The formation energies and levels are from single points in our DFT code with r²SCAN, at the same k-point, on the structures that VASP relaxed: the perfect cell's and the defect's at charges of +3, +2, +1, 0 and −1. The elements' energies are our DFT code's too, as the chemical potentials are. The structures, the spins, the orbitals that decide which states count and the relaxation that follows a capture are VASP's. So are r²SCAN's own gap and band edges above, and the energy by which the perfect crystal traps a carrier, which therefore compares only roughly with the energies here.", "At a charge of −1, it has 1 Te at 1.87 Å and 3 K at 2.70 to 2.75 Å, where O had 1 Te at 1.86 Å and 3 K at 2.71 to 2.83 Å. At a charge of 0, with one unpaired electron and 83% of the atoms' spin on one N, it has 1 Te at 1.94 Å and 3 K at 2.81 to 2.86 Å, where O had 1 Te at 1.86 Å and 3 K at 2.71 to 2.83 Å. At a charge of +1, it has 1 O at 1.23 Å, where O had 1 Te at 1.86 Å and 2 K at 2.71 to 2.75 Å (of which 2 K are now 3.26 to 3.29 Å away and 1 Te is now 2.07 Å away), and lies 0.6 Å off the site, and one O atom has moved 2.5 Å towards the defect's site. At a charge of +2, with one unpaired electron and 92% of the atoms' spin on one N and one O, it has 1 O at 1.32 Å and 1 K at 2.94 Å, where O had 1 Te at 1.86 Å and 2 K at 2.71 to 2.75 Å (of which 1 K is now 3.14 Å away and 1 Te is now 2.11 Å away), and lies 0.3 Å off the site, and one O atom has moved 2.1 Å towards the defect's site. At a charge of +3, with two unpaired electrons and 89% of the atoms' spin on one N and one O, it has 1 O at 1.23 Å, where O had 1 Te at 1.86 Å and 2 K at 2.71 to 2.75 Å (of which 2 K are now 2.98 to 3.19 Å away and 1 Te is now 2.41 Å away), and one O atom has moved 2.2 Å towards the defect's site.", "At a charge of −1 the defect can capture a hole from the valence-band top, which frees 2.54 eV. The atoms then move, by 2.5 amu^½ Å in mass-weighted distance, and give 0.74 eV to phonons, so the emission peaks at 1.80 eV. Of that relaxation, 0.36 eV is the correction for the cell's size, mostly for the ions' polarisation beyond it. The motion and its forces are only those within the cell. By the forces that set off that motion, the phonons' mean energy is 53 meV. That makes the band 0.47 eV wide at half its height in the cold, and 0.53 eV at 300 K. The classical barrier to capture and the Huang–Rhys factor are too sensitive to the small forces that were left on the initial structure to be given. Any error in HSE06's gap passes into these energies. Stiff modes rule the phonons' mean energy, so a Huang–Rhys factor made from it would be a lower bound. The hole is taken from its band's edge, though by this method it first traps itself in this crystal, by 0.63 eV, which would lower the zero-phonon line by as much. In our tests in GaN, this method's emission peaks were 0.15 to 0.9 eV too low.", "At a charge of +3 and +1 at least one starting structure didn't settle, or rearranged the whole cell, and is left out.", "Where this defect's charge is +3 or +2, an atom has left its site, or a carrier lies some way off, so the defect has no clear centre. The size correction's point charge is then put at whichever of several places, among the defect's parts, makes the correction largest. One point charge describes so extended a defect only roughly, so those energies and their levels are less sure.", "The size correction reaches 2.4 eV, so the energy at a charge of +3 is less sure. By this method, the last hole at a charge of +3 is bound hardly more deeply, if at all, than one that traps itself in the perfect crystal, which gains 0.63 eV with its self-interaction avoided. So it may belong or pass to the host, and that charge may not be stable. Each charge's spin was chosen at a k-point that splits degenerate levels, and in PBEsol unless another came close there, so a higher one may be the true one. Only the nearest neighbours are listed, so longer bonds may be left out. HSE06 often makes so wide a gap too narrow, by a few tenths of an eV or, in the widest, by over 2 eV, so levels may lie further from one edge or both than is given, and one just inside the true gap may be missed. The edges' error also passes into the formation energies of charged states, and of those with a shallow or localised carrier.", "Another form of this crystal is 3 meV per atom lower, so this one may be unstable to a distortion that this supercell can't hold.", "At one or more charges, the potentials at the distant atoms, on which the correction for the supercell's size is aligned, disagree among themselves. So that correction is unusually uncertain there, and the values that it's likeliest to spoil aren't given.", "With two or more holes, this defect may have a lower structure than the search found, since the atoms around it can then bond or move in more ways than were tried. So the values that this is likeliest to change aren't given, and the others are for the structures that were found."]}, "run_times": {"this_property": ["Our DFT code, r²SCAN single point (12 atoms, 4×4×4 k-mesh): 8 s on 4 vCPUs (AMD EPYC).", "Our DFT code, HSE06 single point with band energies (12 atoms, 3×3×3 k-mesh, bands at 3 k-points): 43 s on 16 vCPUs (AMD EPYC).", "Our DFT code, r²SCAN single point with band energies (12 atoms, 81 k-points, bands at 4 k-points): 9 s on 4 vCPUs (AMD EPYC).", "Our DFT code, r²SCAN DFPT Γ-point phonons, permittivity and Born charges with their ground state (12 atoms, 4×4×4 k-mesh, further k-points of its own for the field's response): 24 s on 16 vCPUs (AMD EPYC).", "pydefect, finite-size charge corrections, 22 runs: 1 to 3 s each on 4 vCPUs (AMD EPYC), summing to 49 s.", "Our DFT code, r²SCAN single point, 6 runs (72 atoms, 1 k-point): from 62 s to 3.1 min (spin-polarised) on 4 vCPUs (Intel Xeon), summing to 11 min.", "Its runs, timed or not, include those on the perfect crystal, and any on an element, but not those behind its hull of competing phases."]}}